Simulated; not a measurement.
{"formula": "Bi12VO20", "space_group": "I23", "property": "lattice thermal conductivity", "of": {"temperature_K": 600}, "method": {"name": "the phonons' Boltzmann equation with three-phonon, four-phonon and isotope scattering but none by electrons, and wave-like tunnelling between branches, on forces from r²SCAN+U", "program": "The DFT code, phono3py 4.13 and FourPhonon 1.3, with our own scripts for the force constants", "known_error": "In our tests near 300 K, some in PBEsol, crystals that were too anharmonic for this method or had imaginary modes came out at 0.3 to 4 times the measured value."}, "notes": ["The crystal is taken as perfectly ordered, and any mixing of its elements on one kind of site, as in a solid solution, would usually lower the conductivity, and greatly if their masses differ widely.", "The supercells' electrons are smeared by 0.2 eV, which weakens any anomaly that comes from the Fermi surface.", "Wavevectors q are in the reciprocal axes of the conventional cell.", "The vibrations are calculated without spin–orbit coupling, which can shift them with such heavy atoms."], "caution": "Some of these results are doubtful; see the notes after them.", "structure": {"cell": {"a": 10.256}, "sites": [["Bi", "24f", 0.0222, 0.1765, 0.6764], ["V", "2a", 0, 0, 0], ["O", "8c", 0.0971, 0.0971, 0.0971], ["O", "8c", 0.3022, 0.3022, 0.3022], ["O", "24f", 0.0091, 0.3667, 0.2524]], "relaxed_in": "r²SCAN+U (U = 1 eV on V)", "starting_structure": "a guess, made by putting other elements into another crystal's structure, and relaxing or resizing it with learned potentials"}, "values": {"conductivity_W_per_m_K": null}, "ground_state": {"method": "r²SCAN+U", "program": "dft", "energy_above_hull_meV_per_atom": 15, "magnetic_order": "none"}, "notes_on_the_results": {"notes": ["The conductivity isn't settled, since at 600 K the calculated widths of its phonons are on average 12.2% of their frequencies, and we trust this perturbation theory only up to 8%. Without four-phonon scattering, whose calculated rates are unsure once they are so high, the mean width would be 8.0%. The fitted force constants give no imaginary phonon.", "The solution itself came to 0.70 W/(m K), as a mean over directions. That and the figures below may be far off, and count as no values. In our tests, crystals that were too anharmonic mostly came out at 0.4 to 0.9 times their measured conductivities, but CuI at 4 times. The force constants were fitted to the forces in 44 randomly displaced supercells, without the long-range forces of Born charges, which need a gap.", "In r²SCAN+U the crystal has no gap, or one of under 0.1 eV. Heat that electrons carry, which is most of a good metal's, is left out, and so is their scattering of phonons. In our test, InAs, InSb and black phosphorus, whose calculated gaps are under 0.1 eV, came within 13% of their measured conductivities. Cu, TiC and θ-TaN came within 15% of the lattice's part in published calculations that have that scattering, but W was 4 times as high. Al was about 2 to 3.5 times as high as published even without it. TiN, HfN, TaC and NbC, which were checked for their high values, were 4 to 9 times as high as published lattice parts.", "The heat capacity is 2.41 MJ/(m³ K). In displacements as large as classical thermal motion's, the cubic forces are 24% of the harmonic ones. The strongest bonds set that figure, which says little of a loosely held atom. Over all the modes, most of which carry little heat, the phonons' widths are on average 12.2% of their frequencies, and would be 8.0% without four-phonon scattering. Four-phonon collisions make 29% of the scattering of those that carry the heat.", "Half of the heat is carried by phonons below 27 cm⁻¹, and nine tenths below 238, in a spectrum that reaches 755 and whose widest gap runs from 580 to 728. Half is carried by free paths of over 6.8 nm, in modes that hold 0.36% of the heat capacity. Half is carried by phonons that are faster than 1.6 km/s, and half by those that live longer than 3.8 ps. These medians follow whichever modes still carry the heat, so more scattering can raise them.", "By frequency, in steps of 50 cm⁻¹ from zero, the shares of the heat are 75, 7, 4, 2, 3, 2 and 3%, with 5% above 350. By branch, counted from the lowest at each wavevector, the first 6 carry 23, 32, 17, 1, 0 and 0%, and the other 93 together 26%.", "These are the 8 modes with the largest shares of the heat on this mesh of 125 wavevectors, each with its number of equivalent wavevectors, its frequency, speed and lifetime, and their joint share: branch 2 at q = (1/5, 1/5, 0), ×12, 19 cm⁻¹, 1.9 km/s, 7.9 ps, 18.0%; branch 3 at q = (1/5, 1/5, 0), ×12, 27 cm⁻¹, 2.5 km/s, 3.9 ps, 15.5%; branch 1 at q = (1/5, 1/5, 0), ×12, 16 cm⁻¹, 1.7 km/s, 8.6 ps, 14.6%; branch 2 at q = (2/5, 1/5, 1/5), ×24, 29 cm⁻¹, 1.5 km/s, 3.4 ps, 7.2%; branch 1 at q = (2/5, 1/5, 1/5), ×24, 26 cm⁻¹, 1.1 km/s, 3.8 ps, 3.9%; branch 2 at q = (2/5, 0, 0), ×6, 21 cm⁻¹, 1.4 km/s, 6.0 ps, 3.0%; branch 1 at q = (2/5, 0, 0), ×6, 21 cm⁻¹, 1.4 km/s, 4.3 ps, 2.1%; branch 1 at q = (2/5, 2/5, 0), ×12, 29 cm⁻¹, 1.3 km/s, 2.7 ps, 1.8%. The modes nearest Γ also stand for the longer waves that the mesh misses, so their shares, and those of the lowest frequencies, depend on the mesh. The four-phonon rates are sampled at random, so the lifetime and share of a mode that is scattered mostly that way can be far off.", "It would be 13% higher without four-phonon scattering, the same with one isotope of each element, and the same by relaxation times. Tunnelling between modes gives 70% of it, or 0.49 W/(m K), which is left out of the shares of the heat above. Our own correction for the longest sound waves, which phono3py's mesh samples poorly, gives 7% of the conductivity. In grains of 100 nm, whose walls scatter every phonon, it is 0.69 W/(m K), or 99% as much. Of the heat in those grains, tunnelling aside, half is carried below 27 cm⁻¹ and nine tenths below 249, and the lowest three branches carry 70%. Tunnelling isn't calculated again for the mean values without four-phonon scattering, with one isotope of each element and in grains, but is held at 0.49 W/(m K).", "By the fitted force constants, the lowest optical mode at Γ is 47 cm⁻¹, with 97% of its kinetic energy on Bi; and the lowest mode of the waves that double the cell, at H, is 27 cm⁻¹, with 94% of its kinetic energy on Bi. Under 40 cm⁻¹ the fit can be off by tens of cm⁻¹, and can hide a weak instability.", "At 600 K its phonons are strongly damped. Heat then also shifts their frequencies, which is left out, and can change the value by a third or more.", "A separate calculation of its harmonic spectrum, by frozen waves, found no imaginary mode at its own wavevectors.", "The remaining notes are on the crystal's structure and ground state.", "Another structure of this formula, one built by analogy with a form of Bi₁₂ZnO₂₀, in space group I222, which starts out like the crystal and relaxes to a lower minimum, lies 7 meV per atom below the crystal.", "The ground state's Fermi level lies about 0.3 eV above a gap of about 2.9 eV, with 1 electron between them for every 33 atoms. A functional without exact exchange, or a high symmetry, can spread out a carrier that the real crystal traps.", "The crystal comes out as a metal with its U, which suits insulators: a U favours moments, and an order of charges or orbitals that would open a gap can be missed.", "Spin–orbit coupling takes the ground state's density of states at the Fermi level from 0.22 to 0.16 per eV per atom."]}, "run_times": {"this_property": ["Drawing of randomly displaced supercells: 4 s on 4 vCPUs (AMD EPYC).", "r²SCAN+U single point, 48 runs: from 56 s (99 atoms, 12 k-points) to 4.7 min (132 atoms, 12 k-points) on 16 vCPUs (AMD EPYC), summing to 2.0 h.", "phono3py and FourPhonon, phonon Boltzmann transport with three-phonon scattering and randomly sampled four-phonon processes, after a fit of force constants to given forces (33 atoms, 125 three-phonon q-points): 1.9 min on 16 vCPUs (Intel Xeon).", "Together these used 33 vCPU-hours."]}}